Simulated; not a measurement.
{"formula": "PaTaO5", "space_group": "C2/c", "property": "spin–orbit splittings at the band edges", "method": {"name": "r²SCAN with spin–orbit coupling", "program": "dft", "known_error": "In our tests on 11 semiconductors with no atom heavier than tellurium, r²SCAN's split-off energies were typically 5% under the measured ones (in Carrier and Wei, arXiv:cond-mat/0403409), while its gaps are usually too narrow, and its spin splittings have had only one test against measurement (Sakano et al., arXiv:1205.3005)."}, "notes": ["The bands, and so the gap, were made self-consistent with spin–orbit coupling, with no atom moved.", "The crystal has an inversion, which with time reversal keeps every level twofold, so no band's spins are split.", "Coordinates of k are in the reciprocal axes of the conventional cell.", "The remaining notes are on the crystal's structure and ground state.", "Few compounds of Pa have been made, so a missing competing phase is likelier than usual.", "Where empty 5f levels set the gap, that in r²SCAN can be far narrower than a hybrid functional's, and we haven't tested it against measurement.", "With spin–orbit coupling a gap in r²SCAN is usually too narrow, so it needn't be nearer the real one than the gap without."], "values": {"r²SCAN_gap_without_the_coupling_eV": 3.18, "r²SCAN_gap_with_the_coupling_eV": 3.06, "valence_top_at": "zone-boundary point k = (1, 0, 0)", "conduction_bottom_at": "zone-boundary point k = (1, 0, 0)", "valence_spin_splitting_meV": 0, "valence_spin_splitting_coefficient_α_eV_Å": 0, "conduction_spin_splitting_meV": 0, "conduction_spin_splitting_coefficient_α_eV_Å": 0}, "structure": {"cell": {"a": 8.866, "b": 6.5, "c": 7.631, "beta": 115.43}, "sites": [["Pa", "4e", 0, 0.4582, 0.25], ["Ta", "4a", 0, 0, 0], ["O", "4e", 0, 0.0784, 0.25], ["O", "8f", 0.0107, 0.2995, 0.9675], ["O", "8f", 0.2467, 0.0234, 0.6268]], "relaxed_in": "r²SCAN", "starting_structure": "a calculated one from the Alexandria database"}, "ground_state": {"method": "r²SCAN", "program": "dft", "energy_above_hull_meV_per_atom": 0, "magnetic_order": "none"}, "notes_on_the_results": {"notes": ["Without the coupling, neither edge is a threefold level that lies clear of the other bands, so no split-off energy is given."]}, "run_times": {"this_property": ["r²SCAN+SOC single point with band energies (14 atoms, 63 k-points, with a search for the band edges over many further k-points): 23 s on 16 vCPUs (Intel Xeon)."]}}